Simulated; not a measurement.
{"formula": "HfRhGa", "space_group": "P-62m", "property": "surface energy and work function", "of": {"face": "(1 1 -2 0)", "terminations": ["2 Ga, with 3 Rh at 1.01 Å beneath it as cut", "Ga, with 2 Hf at 0.59 Å beneath it as cut"]}, "method": {"name": "r²SCAN on a slab", "program": "dft", "known_error": "In our r²SCAN tests, work functions were 0.2 eV too low on average and up to 0.7 (37 faces of 16 crystals), and five elements' mean surface energies within 21% of measurement; compounds' are untested."}, "notes": ["The surface stress is rough: in our test on one face of a metal, it went from 0.8 to 1.9 N/m with the mesh and the thickness.", "The cut breaks 24.5 Hf–Ga (2.92 to 3.00 Å), 12.2 Hf–Rh (2.77 to 2.83 Å) and 9.8 Rh–Ga (2.66 Å) bonds per nm², for the two new faces together.", "The slab's two sides differ, so its energy and stress are their means, and any pair of numbers is in the order of the terminations.", "The slab is bare and stoichiometric. A learned potential (PET-OMat) chose its cut and starting positions, from which r²SCAN relaxed it, with its middle held. A reconstruction may have been missed, and no other thickness was tried.", "The values leave out spin–orbit coupling."], "values": {"mean_surface_energy_J_per_m2": 2.05, "work_function_eV": [4.37, 4.16], "mean_tensile_surface_stress_averaged_over_directions_N_per_m": 1.7, "outer_atoms_move_out_from_slab_middle_A": [{"Ga": -0.14}, {"Ga": 0.07}]}, "structure": {"cell": {"a": 7.28, "c": 3.237}, "sites": [["Hf", "3f", 0.3894, 0, 0], ["Rh", "1a", 0, 0, 0], ["Rh", "2d", "1/3", "2/3", 0.5], ["Ga", "3g", 0.7239, 0, 0.5]], "relaxed_in": "r²SCAN", "starting_structure": "a calculated one from the Materials Project", "slab": {"atoms": 27, "thickness_A": 10.9, "surface_cell": {"a": 3.24, "b": 12.61, "gamma": 90.0}}}, "ground_state": {"method": "r²SCAN", "program": "dft", "energy_above_hull_meV_per_atom": 0, "magnetic_order": "none"}, "notes_on_the_results": {"notes": ["Another cut of this face gives 2.11 J/m², as the mean of its two sides."]}, "run_times": {"this_property": ["The learned potential PET-OMat, first guess at the structure, which DFT may not use (9 atoms): 14 s on 4 vCPUs (AMD EPYC).", "The learned potential PET-OMat, screening and relaxations of candidate slabs, 3 runs (at most 112 atoms): from 50 s (1 face) to 3.2 min (10 faces) on 16 vCPUs (AMD EPYC), summing to 5.5 min.", "r²SCAN relaxation in a fixed cell, 6 runs (cell with vacuum): from 49 s (18 atoms, 60 k-points, 6 steps) to 5.2 min (54 atoms, 24 k-points, 6 steps) on 16 vCPUs, summing to 13 min.", "r²SCAN single point, 8 runs: from 44 s (18 atoms, 136 k-points, cell with vacuum) to 4.1 min (54 atoms, 51 k-points, cell with vacuum) on 16 vCPUs, summing to 15 min.", "r²SCAN single point, 3 runs (9 atoms): from 2.0 min (1,323 k-points) to 2.2 min (1,530 k-points) on 4 vCPUs (AMD EPYC), summing to 6.2 min.", "Together these used 9.4 vCPU-hours.", "These runs were for 6 cuts of its faces together."]}}